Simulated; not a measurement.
{"guest": "N", "face": "RhAl(110)", "about": "N in place of Rh, from the face inwards. That bears on whether it gathers at the face of a growing film of RhAl, or is buried in it. The face was cut from the crystal with a = 2.99 Å, with Al and Rh outermost.", "method": "Plane-wave PAW DFT in VASP 6.6.1, with its usual datasets at 450 eV. rev-vdW-DF2 made the structures, from the proposals of the learned potential PET-MAD. RPBE, BEEF-vdW and r²SCAN+rVV10 are single points on those, with all lengths scaled to each one's own lattice. The face is an ideal one, in a small cell with no other defect, and energies are electronic unless they say otherwise. The slab is Al36Rh36, 10.7 Å thick with its lowest 24 atoms held, in a cell of 0.76 nm² by 24.1 Å. Its k-mesh is 3×3 for structures and 4×4 shifted for energies, which are extrapolated from a Gaussian smearing of 0.2 eV, and have a dipole correction. The slab's runs have no spin, and each state was tested for a magnet from one start in rev-vdW-DF2. Against rev-vdW-DF2's, lengths are +1.1% in RPBE, +0.7% in BEEF-vdW, -0.5% in r²SCAN+rVV10. The guest is counted from NH3 less 3/2 H2, in the gas, and the atom that it replaces from solid Rh, which needn't be in equilibrium with this compound.", "search": "One Rh atom was replaced in each of 3 of its planes. At each site, PET-MAD relaxed 32 starts up to 1.5 Å off the site, and DFT the lowest one or two that stayed within 2.4 Å of it and left the other atoms on theirs. Any structure in which whole planes of the film had slid was set aside, even if lower, since these values are for the unfaulted film. The guest may be lower between the atoms, on top of the face, or where a neighbour has filled the site, none of which is sought here, and nor is any barrier.", "known_errors": ["Our check against measurements, mostly quoted ones, had only lone atoms in pure metals, with no halogen and only two on a lattice site. It added the interstitials' zero-point energies. For the deepest H's energy against the enthalpy of solution in the bulk, in 14 cases (H), rev-vdW-DF2 was off by a mean 0.11 eV (24% of their mean size), and by 21% in the changes between them, which met our mark. The first figure is 42% in RPBE, 52% in BEEF-vdW and 23% in r²SCAN+rVV10. For the face's state against the deepest, beside the enthalpy of segregation, in 15 cases (C, S, Si and H), rev-vdW-DF2 was off by a mean 0.29 eV (23% of their mean size), and by 56% in the changes between them, which missed our mark. The first figure is 25% in RPBE, 25% in BEEF-vdW and 30% in r²SCAN+rVV10. Those on a lattice site were off by 0.70 eV (50%) and 0.75 eV (79%), against measurements that we had marked beforehand as weak.", "In random samples, the differences between a case's states and tops moved by a mean 0.01 eV (1% of their mean size) and at most 0.10 eV, in 174 cases, with two more k-points each way in rev-vdW-DF2. Lone atoms' formation energies then moved by a mean 0.01 eV (1% of their mean size) and at most 0.14 eV, in 171 cases. The Bader charges' grid wasn't tested.", "Our DFT code, a second code with its own datasets, differed on the energies between states and tops by a mean 0.02 eV (1% of their mean size) and at most 0.14 eV, in 122 cases, and in r²SCAN+rVV10 by a mean 0.02 eV (1% of their mean size) and at most 0.15 eV, in 122 cases. It didn't repeat the formation energies.", "On lattice sites, a larger slab moved those differences in rev-vdW-DF2 by a mean 0.11 eV (13% of their mean size) and at most 0.53 eV, in 18 cases, and the formation energies by a mean 0.09 eV (5% of their mean size) and at most 0.59 eV, in 20 cases.", "Between the atoms, a larger slab moved those differences in rev-vdW-DF2 by a mean 0.08 eV (4% of their mean size) and at most 0.37 eV, in 9 cases, and the formation energies by a mean 0.05 eV (4% of their mean size) and at most 0.20 eV, in 9 cases.", "With three times the starts, on the same potential, 1 of 119 states and 1 of 15 tops were new or over 0.05 eV lower."], "sites": [{"site_under_the_outermost_atoms_Å": 0.2, "the_guest_lies": "beside or over the vacancy, rather than in it", "formation_energy_eV": {"rev-vdW-DF2": 2.88, "RPBE": 3.41, "BEEF-vdW": 3.14, "r²SCAN+rVV10": 3.23, "range": "0.53 eV, 17% of their mean size", "signs": "agree"}, "energy_over_that_at_4.3_Å_eV": {"rev-vdW-DF2": -1.06, "RPBE": -1.04, "BEEF-vdW": -1.08, "r²SCAN+rVV10": -1.19, "range": "0.15 eV, 14% of their mean size", "signs": "agree"}, "in_rev-vdW-DF2": {"move_off_the_site_Å": 1.32, "height_over_the_clean_face's_outermost_atoms_Å": 0.02, "nearest_neighbours_Å": {"Al": [1.94, 1.94, 2.03], "Rh": [2.06]}, "bader_charge_e": -1.89, "largest_move_of_a_film_atom_Å": 0.38, "it_and_its_neighbours_Å": "N 0.00 0.00 0.02; Al -1.86 -0.55 -0.03; Al 1.80 0.72 -0.04; Al -0.04 0.11 -2.01; Rh -0.68 1.94 -0.14"}}, {"site_under_the_outermost_atoms_Å": 2.3, "the_guest_lies": "beside or over the vacancy, rather than in it", "formation_energy_eV": {"rev-vdW-DF2": 3.49, "RPBE": 4.02, "BEEF-vdW": 3.79, "r²SCAN+rVV10": 3.95, "range": "0.53 eV, 14% of their mean size", "signs": "agree"}, "energy_over_that_at_4.3_Å_eV": {"rev-vdW-DF2": -0.44, "RPBE": -0.43, "BEEF-vdW": -0.44, "r²SCAN+rVV10": -0.48, "range": "0.05 eV, 11% of their mean size", "signs": "agree"}, "in_rev-vdW-DF2": {"move_off_the_site_Å": 1.12, "height_over_the_clean_face's_outermost_atoms_Å": -3.01, "nearest_neighbours_Å": {"Al": [1.97, 1.98, 1.98, 1.98], "Rh": [2.1]}, "bader_charge_e": -2.04, "largest_move_of_a_film_atom_Å": 0.26, "it_and_its_neighbours_Å": "N 0.00 0.00 -3.01; Al 1.52 -0.93 -2.16; Al 0.61 1.68 -2.16; Al -1.24 1.02 -4.16; Al -0.33 -1.58 -4.15; Rh 1.38 0.49 -4.52"}}, {"site_under_the_outermost_atoms_Å": 4.3, "the_guest_lies": "beside or over the vacancy, rather than in it", "formation_energy_eV": {"rev-vdW-DF2": 3.93, "RPBE": 4.44, "BEEF-vdW": 4.22, "r²SCAN+rVV10": 4.42, "range": "0.51 eV, 12% of their mean size", "signs": "agree"}, "in_rev-vdW-DF2": {"move_off_the_site_Å": 1.25, "height_over_the_clean_face's_outermost_atoms_Å": -3.44, "nearest_neighbours_Å": {"Al": [1.97, 1.97, 1.98, 1.98], "Rh": [2.09]}, "bader_charge_e": -2.03, "largest_move_of_a_film_atom_Å": 0.38, "it_and_its_neighbours_Å": "N 0.00 0.00 -3.44; Al -1.26 1.02 -2.31; Al -0.33 -1.59 -2.32; Al 0.60 1.67 -4.30; Al 1.52 -0.93 -4.30; Rh 1.41 0.51 -1.98"}}], "doubts": ["Some of these results are doubtful; see the notes after them."], "notes_on_the_results": {"doubts": ["The state at 0.2 Å isn't the lowest that was found. A structure with the guest over 2.4 Å from the site lies 0.30 eV lower, in rev-vdW-DF2 on the structures' mesh, and such structures weren't sought for themselves.", "The state at 2.3 Å isn't the lowest that was found. A structure with the guest over 2.4 Å from the site lies 0.90 eV lower, in rev-vdW-DF2 on the structures' mesh, and such structures weren't sought for themselves."]}, "run_times": ["rev-vdW-DF2 single points on a crystal at several volumes in VASP, 2 runs (1 to 2 atoms): 361 to 419 s each on 16 vCPUs (AMD EPYC).", "RPBE single points on a crystal at several volumes in VASP, 2 runs (1 to 2 atoms): 27 to 28 s each on 16 vCPUs (AMD EPYC, Intel Xeon).", "BEEF-vdW single points on a crystal at several volumes in VASP, 2 runs (1 to 2 atoms): 242 to 402 s each on 16 vCPUs (AMD EPYC, Intel Xeon).", "r²SCAN+rVV10 single points on a crystal at several volumes in VASP, 2 runs (1 to 2 atoms): 82 to 111 s each on 16 vCPUs (AMD EPYC).", "a search with the learned potential PET-MAD, 4 runs (72 atoms): 37 to 71 s each on 16 vCPUs (AMD EPYC, Intel Xeon).", "rev-vdW-DF2 relaxation of a slab in VASP, with the learned potential PET-MAD choosing the steps, 10 runs (72 atoms): 737 to 1,408 s each on 16 vCPUs (AMD EPYC, Intel Xeon).", "rev-vdW-DF2 single point on a slab in VASP, with Bader's charges by critic2, 6 runs (72 atoms): 408 to 748 s each on 16 vCPUs (AMD EPYC, Intel Xeon).", "RPBE, BEEF-vdW and r²SCAN+rVV10 single points on a slab in VASP, 4 runs (72 atoms): 2,015 to 3,352 s each on 16 vCPUs (AMD EPYC, Intel Xeon).", "rev-vdW-DF2 test for spin in VASP, 4 runs (72 atoms): 3,001 to 11,722 s each on 16 vCPUs (AMD EPYC, Intel Xeon).", "rev-vdW-DF2 relaxation of a molecule, and its single points in four functionals, in VASP, 2 runs (2 to 4 atoms): 132 to 197 s each on 16 vCPUs (AMD EPYC, Intel Xeon)."]}